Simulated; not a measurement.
{"formula": "Ba3Ca7", "space_group": "C2/m", "property": "magnetic ground state among collinear orders", "method": {"name": "r²SCAN", "program": "dft", "known_error": "On metals with no moment on V to Ni or in an f shell in our tests, it told rightly whether a magnet has a net moment or is an antiferromagnet in 4 of 7, gave moments to 7 of 18 that have no magnetic order, and made weak magnets' moments several times too large. Its competing phases and elements may have used any of our builds. Put on one zero, their energies agreed within 0.13 meV per atom in nine of ten, but about one magnetic run in fifty ended in another state."}, "notes": ["The moments are spins alone, and a site's is that within a sphere whose radius is about 0.4 of its atom's shortest bond.", "A label such as Ba1 counts that element's sites, in the structure's order."], "caution": "Some of these results are doubtful; see the notes after them.", "values": {"magnetic_order": "antiferromagnetic", "kind_of_order_is_decided_in_this_method": true, "net_moment_μB_per_formula_unit": 0.0}, "structure": {"cell": {"a": 23.663, "b": 4.666, "c": 9.089, "beta": 101.65}, "sites": [["Ba", "2a", 0, 0, 0], ["Ba", "4i", 0.199, 0, 0.6131], ["Ca", "2c", 0, 0, 0.5], ["Ca", "4i", 0.1926, 0, 0.0834], ["Ca", "4i", 0.4052, 0, 0.2068], ["Ca", "4i", 0.4006, 0, 0.6961]], "relaxed_in": "r²SCAN", "starting_structure": "a calculated one from the Alexandria database"}, "ground_state": {"method": "r²SCAN", "program": "dft", "energy_above_hull_meV_per_atom": 31}, "notes_on_the_results": {"notes": ["By their coarse meshes of k-points, the list's energies can be several meV off.", "The crystal's relaxation moved far from the starting structure.", "Spins are opposed in all of the Ca2–Ca3 pairs at 3.91 Å and in none of the Ba1–Ca3 pairs at 3.96 Å. Only some starts reach its moments, and DFT often gives such a metal moments that the real one lacks, so this one's may not be real.", "This is the lowest state found from seven collinear starts. The list's distances and energies, per magnetic atom, are from rougher runs with fewer k-points, on the structure to which parallel spins first relaxed. With the two compared states relaxed and with the full k-points, this state lies 10.8 meV per magnetic atom below the state without moments. The list leaves out further states, from −13.8 up. The atoms that count as magnetic here are all of the Ba and 6/7 of the Ca.", "This order's structure is far from that of the state with which it's compared, and no relaxation from it ended with parallel spins, so their difference needn't be a coupling of the spins."]}}